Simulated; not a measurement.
{"formula": "BiCuO3", "space_group": "Pnma", "property": "electric field gradients and quadrupole couplings", "method": {"name": "r²SCAN", "program": "dft", "known_error": "In our tests on 74 crystals, 83 quadrupole couplings of various elements lay typically 10% from the measured ones, and within 25% four times in five, though small ones can be far off."}, "notes": ["The gradients are for atoms at rest. Vzz is the tensor's principal value of largest size. A coupling is the size of eQVzz/h, for the isotope's tabulated quadrupole moment Q (Stone, IAEA, INDC(NDS)-0833, 2021, and for Bi arXiv:2503.19488). A site's number counts its element's sites in the structure's order. The gradients are calculated with harder PAW data than usual, which can change the gradients at elements other than Bi by about a tenth.", "Spin–orbit coupling is left out, which can move the gradients at and beside Bi. In our tests it moved some heavy elements' by next to nothing, and Bi's in Bi₂Se₃ by over half.", "The remaining notes are on the crystal's structure and ground state.", "r²SCAN binds monovalent Cu in oxides too weakly against divalent Cu and the metal, by about 0.1 eV for each Cu atom in our test against measurement. So it makes Cu₂O unstable against CuO and Cu, though the real one is stable.", "The ground state's two gaps alone don't show whether spin–orbit coupling has inverted the bands.", "r²SCAN puts Cu's and Ag's filled d levels too high, so such a compound's gap is typically 0.8 to 1.5 eV too narrow, and can close."], "caution": "The crystal's structure or ground state is in some doubt; see the notes after the results.", "values": {"sites": {"Bi": {"Vzz_1e21_V_per_m2": -30.8, "asymmetry": 0.05, "Vzz_axis": "at 63° to its shortest bond (to O)", "isotope": "209Bi", "quadrupole_coupling_size_MHz": 314, "highest_NQR_line_MHz": 52.3}, "Cu": {"Vzz_1e21_V_per_m2": -9.52, "asymmetry": 0.56, "isotope": "63Cu", "quadrupole_coupling_size_MHz": 50.6, "highest_NQR_line_MHz": 26.6}, "O1": {"Vzz_1e21_V_per_m2": -9.26, "asymmetry": 0.67, "isotope": "17O", "quadrupole_coupling_size_MHz": 5.73, "highest_NQR_line_MHz": 1.6}, "O2": {"Vzz_1e21_V_per_m2": -10.6, "asymmetry": 0.73, "isotope": "17O", "quadrupole_coupling_size_MHz": 6.55, "highest_NQR_line_MHz": 1.81}}}, "structure": {"cell": {"a": 8.892, "b": 6.124, "c": 5.299}, "sites": [["Bi", "4c", 0.1832, 0.25, 0.5123], ["Cu", "4a", 0, 0, 0], ["O", "4c", 0.4266, 0.25, 0.6507], ["O", "8d", 0.1701, 0.4963, 0.8163]], "relaxed_in": "r²SCAN", "starting_structure": "a calculated one from the Alexandria database"}, "ground_state": {"method": "r²SCAN", "program": "dft", "energy_above_hull_meV_per_atom": 28, "magnetic_order": "none"}, "notes_on_the_results": {"notes": ["Among the atoms of Bi, Vzz lies along 2 different directions.", "By Löwdin's projections, Bi's p orbital along the axis of Vzz holds 0.69 electrons, and the two across it 0.52 each on average. These counts move charge from anions to cations, so they compare only between sites with like neighbours, and to about 0.03 electron. In our tests an imbalance of under 0.2 electron followed the gradient poorly.", "The remaining notes are on the crystal's structure and ground state.", "The crystal's relaxation moved far from the starting structure."]}, "run_times": {"this_property": ["r²SCAN single point with electric field gradients (20 atoms, 120 k-points, 800 eV cutoff): 44 s on 4 vCPUs (AMD EPYC).", "r²SCAN single point (20 atoms, 120 k-points): 30 s on 4 vCPUs (AMD EPYC).", "Together these used 4.9 vCPU-minutes."]}}